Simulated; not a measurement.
{"formula": "LaYFe2Ge4", "space_group": "Pm", "property": "altermagnetism and spin splitting", "method": {"name": "r²SCAN", "program": "dft", "known_error": "Its classing of a given order agreed with a second analysis for all 137 antiferromagnets in our tests, so it is as sure as the calculated order and structure."}, "notes": ["The remaining notes are on the crystal's structure and ground state.", "r²SCAN puts the magnetic metals Cr, Fe and Co too low in energy beside many of their compounds, so one that has been made can seem unstable, most of all where that element is among its competing phases.", "A non-collinear magnetic order, of which none was calculated, may be lower.", "r²SCAN can give a metal moments that are too large, or that the real one lacks, and can choose the wrong order."], "caution": "The crystal's structure or ground state is in some doubt; see the notes after the results.", "values": {"is_altermagnet": false, "largest_spin_moment_within_a_sphere_μB": 2.09}, "structure": {"cell": {"a": 4.418, "b": 4.274, "c": 8.391, "beta": 104.33}, "sites": [["La", "1a", 0, 0, 0], ["Y", "1b", 0.238, 0.5, 0.4232], ["Fe", "1a", 0.7364, 0, 0.5864], ["Fe", "1b", 0.4836, 0.5, 0.8255], ["Ge", "1a", 0.3089, 0, 0.7028], ["Ge", "1a", 0.6671, 0, 0.3044], ["Ge", "1b", 0.5662, 0.5, 0.1185], ["Ge", "1b", 0.9098, 0.5, 0.7026]], "relaxed_in": "r²SCAN", "starting_structure": "a calculated one from the Open Quantum Materials Database"}, "ground_state": {"method": "r²SCAN", "program": "dft", "energy_above_hull_meV_per_atom": 74, "magnetic_order": "antiferromagnetic"}, "notes_on_the_results": {"notes": ["In the calculated order, spins are opposed in half of the Fe1–Fe2 pairs at 3.31 Å and in half at 4.03 Å. An element's sites are numbered as they come in the structure. The real crystal's pattern can be another.", "It isn't an altermagnet, since a translation takes one spin's atoms to the other's, which makes the two spins' bands the same at every k-point. None of the orders that were searched is one.", "The remaining notes are on the crystal's structure and ground state.", "In its magnetic order, a distortion strains the crystal by up to 0.3% and shifts atoms by up to 0.06 Å, which is averaged out in the structure that is given."]}}